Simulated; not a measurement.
{"formula": "Ca4Bi2O", "space_group": "I4/mmm", "property": "vacancy", "of": {"defect": "O vacancy", "charge": 0}, "method": {"name": "r²SCAN+rVV10 supercell, relaxed in a fixed cell", "program": "dft", "known_error": "In 25 pure metals the vacancy's energy was 0.3 eV from the measured one on average and up to 1.1 eV off, and O's in twelve oxides 0.8 eV and up to 1.9; no alloy or metallic compound was checked, and of magnetic compounds only two oxides, whose O vacancies were 0.3 and 0.9 eV too high."}, "notes": ["It is in a supercell of 63 atoms that repeats every 12.9 Å.", "In the compound the chemical potential of O is at most its element's, and wherever it is lower, the vacancy costs less by as much.", "Only the neutral defect was calculated, though in a crystal with a gap a charged one may cost less.", "The values leave out spin–orbit coupling.", "The remaining notes are on the crystal's structure and ground state.", "Without spin–orbit coupling, the gap in r²SCAN+rVV10 of a compound of Pb, Bi or Po can be far wider than the real one, as it is in PbTe and Bi₂Te₃.", "With spin–orbit coupling a gap in r²SCAN+rVV10 is usually too narrow, so it needn't be nearer the real one than the gap without."], "values": {"formation_energy_with_its_atom_put_in_its_element_eV": 6.69, "the_same_with_no_atom_moved_eV": 6.91, "element_as": "O₂ molecules", "change_of_net_moment_muB": 0.0}, "structure": {"cell": {"a": 4.716, "c": 16.418}, "sites": [["Ca", "4c", 0, 0.5, 0], ["Ca", "4e", 0, 0, 0.1631], ["Bi", "4e", 0, 0, 0.3594], ["O", "2a", 0, 0, 0]], "relaxed_in": "r²SCAN+rVV10", "starting_structure": "a calculated one from the Materials Project"}, "ground_state": {"method": "r²SCAN+rVV10", "program": "dft", "energy_above_hull_meV_per_atom": 0, "magnetic_order": "none"}, "notes_on_the_results": {"notes": ["Relaxing moves the nearest atoms: 6 Ca by 0.10 Å outwards on average.", "The crystal's gap in r²SCAN+rVV10 is 1.15 eV, and the vacancy leaves 2.0 electrons in it, about 0.6 eV above the valence band.", "A learned potential (PET-OMat) gave DFT its first guess, and found no other low minimum by pushing the atoms around this vacancy."]}, "run_times": {"this_property": ["The learned potential PET-OMat, relaxations of a supercell with a vacancy (62 atoms, 1 defect position): 33 s on 16 vCPUs (AMD EPYC).", "r²SCAN+rVV10 relaxation in a fixed cell, 2 runs (4 k-points, 3 steps): 59 s (62 atoms) and 70 s (63 atoms) on 16 vCPUs (AMD EPYC).", "r²SCAN+rVV10 single point, 3 runs (62 atoms): from 53 s (16 k-points) to 60 s (4 k-points, spin-polarised) on 16 vCPUs, summing to 2.8 min.", "r²SCAN+rVV10 single point, 2 runs: 16 s (7 atoms, 144 k-points) and 6.0 min (62 atoms, 4 k-points) on 4 vCPUs (Intel Xeon).", "Together these used 1.9 vCPU-hours.", "Its runs, timed or not, include those on the perfect crystal, but not any shared ones behind its element's energy."]}}